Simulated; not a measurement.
{"formula": "Cs5U2S4ICl8", "space_group": "Immm", "property": "Bader charges", "method": {"name": "r²SCAN+rVV10, with Bader's analysis of the density", "program": "our DFT code", "known_error": "In our tests on over 100 crystals, our DFT code's and VASP's mean charges of an element differed by 0.01 e in the median, and by about 0.3 e at most, in perchlorates, where our DFT code's match a calculation with all the electrons."}, "notes": ["A Bader charge is not an oxidation state: in a salt it's usually smaller, and in an alloy it also counts how the atoms share the space.", "Our own script averages the atoms' charges, and gives any maximum of the density on a bond between two like atoms of a non-metal or metalloid to those atoms.", "The values leave out spin–orbit coupling.", "The remaining notes are on the crystal's structure and ground state.", "A partly filled 5f shell has several states in r²SCAN, and a calculation can end in one that is up to 0.1 eV per atom above the lowest, with another gap and another ranking of the magnetic orders.", "The ground state's moments on uranium are the spins alone, without the orbital moments that spin–orbit coupling brings. The real moments on uranium, and their order, may be quite different, or they may vanish.", "r²SCAN puts the filled 5f levels of uranium too high and the empty ones too low, so the real gap may be much wider than r²SCAN's, as it was by 1.5 to 2 eV in our tests of three dioxides.", "The ground state leaves out spin–orbit coupling, which may narrow its gap.", "r²SCAN+rVV10 can choose the wrong magnetic order, or give one to a crystal that really has none."], "structure": {"cell": {"a": 7.429, "b": 10.465, "c": 17.278}, "sites": [["Cs", "2a", 0, 0, 0], ["Cs", "8l", 0, 0.2624, 0.3366], ["U", "4j", 0.5, 0, 0.3914], ["S", "8n", 0.2445, 0.4014, 0], ["I", "2b", 0, 0.5, 0.5], ["Cl", "8l", 0, 0.241, 0.1384], ["Cl", "8m", 0.2551, 0, 0.2782]], "relaxed_in": "r²SCAN+rVV10", "starting_structure": "a calculated one from the Materials Project"}, "values": {"mean_charges_e": {"Cs": 0.86, "U": 2.23, "S": -0.53, "I": -0.78, "Cl": -0.73}, "mean_basin_volumes_Å3": {"Cs": 38.1, "U": 18.3, "S": 28.2, "I": 60.0, "Cl": 33.0}}, "ground_state": {"method": "r²SCAN+rVV10", "program": "our DFT code", "energy_above_hull_meV_per_atom": 0, "magnetic_order": "antiferromagnetic"}, "run_times": {"this_property": ["Our DFT code, r²SCAN+rVV10 single point with Bader charges (80 atoms, 24 k-points, spin-polarised): 28 min on 32 vCPUs (AMD EPYC)."]}}